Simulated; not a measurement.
{"formula": "Mg8RhAg2", "space_group": "Immm", "property": "plasma frequency and Fermi velocity", "method": {"name": "r²SCAN", "program": "The DFT code and BoltzTraP2 26.3.1", "known_error": "In our tests on 28 metals, its plasma frequencies missed the measured ones by 13% in the median and were mostly too high, most of all in the magnets Fe and FeSn, at 1.7 and 2.6 times the measured."}, "notes": ["BoltzTraP2 interpolated the bands from 408 irreducible k-points. The sums over the Fermi surface are at 300 K, without spin–orbit coupling. The plasma frequency is Drude's, unscreened. All electrons are taken to have one mean free path λ, which isn't calculated. Correlations that make electrons heavier are left out."], "structure": {"cell": {"a": 4.542, "b": 7.569, "c": 12.281}, "sites": [["Mg", "4g", 0, 0.3053, 0], ["Mg", "4i", 0, 0, 0.1366], ["Mg", "8l", 0, 0.2235, 0.3495], ["Rh", "2b", 0, 0.5, 0.5], ["Ag", "4j", 0.5, 0, 0.3014]], "relaxed_in": "r²SCAN", "starting_structure": "a calculated one from the Alexandria database"}, "values": {"plasma_frequency_eV": 5.19, "rms_fermi_velocity_1e5_m_per_s": 8.15, "resistivity_times_mean_free_path_1e-16_ohm_m2": 15.5, "lowest_plasma_frequency_eV": 4.11, "highest_plasma_frequency_eV": 6.23, "resistivity_times_mean_free_path_along_best_axis_1e-16_ohm_m2": 11.2, "resistivity_times_mean_free_path_along_worst_axis_1e-16_ohm_m2": 24.0}, "ground_state": {"method": "r²SCAN", "program": "dft", "energy_above_hull_meV_per_atom": 36, "magnetic_order": "none"}, "notes_on_the_results": {"notes": ["The plasma frequency is 6.23 eV along a, 5.03 along b and 4.11 along c, with a root mean square of 5.19. On their own k-mesh, these sums have 0.30 states per eV and atom at the Fermi level.", "The resistivity times λ is 11.2 × 10⁻¹⁶ Ω m² along a, 15.8 along b and 24.0 along c, with a harmonic mean of 15.5."]}, "run_times": {"this_property": ["r²SCAN single point with band energies, 5 runs (11 atoms, 288 k-points): from 8 s (bands at 65 k-points) to 28 s (bands at 320 k-points) on 16 vCPUs (AMD EPYC), summing to 85 s.", "BoltzTraP2, band interpolation and Boltzmann transport, 3 runs (11 atoms, 6 bands): from 8 s (65 irreducible k-points) to 9 s (188 irreducible k-points) on 4 vCPUs (AMD EPYC), summing to 25 s.", "Together these used 24 vCPU-minutes."]}}